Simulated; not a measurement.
{"material": "amorphous Ge₂₈Se₆₂S₁₀", "nominal_atomic_percent": {"Ge": 28.0, "S": 10.0, "Se": 62.0}, "how_its_cells_were_made": "A learned potential (a NEP) cooled 6 melts of about 100 atoms (starting temperature 1200 K) at 0.7 K/ps, under 0.3 GPa, and another, PET-MAD, annealed them. VASP, in r²SCAN+rVV10 without spin, then relaxed each glass's atoms and volume at 0 K. The melts were cooled under a load, which was chosen to bring six trial glasses near their measured densities. So fast a quench leaves more disorder than a real glass has, and the composition may really crystallise or unmix.", "cell": "Number 4 of 6. One cell's values scatter about the glass's.", "atoms_in_the_cell": {"Ge": 28, "S": 10, "Se": 62}, "structure": {"method": "A learned potential's quench, last relaxed in r²SCAN+rVV10 by our DFT code.", "cubic_cell_side_angstrom": 14.684, "positions_angstrom": {"Ge": [[1.18, 12.14, 1.08], [13.93, 8.56, 4.28], [6.23, 7.8, 7.52], [5.81, 3.33, 12.78], [11.57, 3.03, 10.45], [10.02, 5.82, 8.71], [14.07, 14.4, 1.94], [3.0, 9.88, 3.77], [4.5, 3.29, 0.84], [8.35, 13.82, 0.58], [4.86, 11.02, 11.85], [7.82, 4.76, 6.92], [10.61, 7.9, 0.77], [14.28, 0.71, 9.38], [8.98, 14.4, 5.4], [2.51, 13.36, 10.26], [11.0, 11.54, 14.45], [0.62, 10.19, 10.15], [11.04, 0.48, 8.23], [14.2, 5.54, 4.06], [9.12, 9.39, 8.8], [3.46, 9.9, 0.6], [9.3, 2.06, 13.14], [12.66, 14.55, 5.17], [10.59, 4.51, 1.04], [9.5, 9.19, 12.38], [12.19, 9.84, 10.35], [6.47, 14.32, 2.93]], "S": [[9.92, 2.03, 9.37], [9.88, 11.37, 12.54], [11.61, 6.09, 14.55], [8.86, 14.51, 13.21], [12.48, 14.09, 9.55], [8.85, 3.41, 0.16], [11.42, 8.27, 11.75], [10.61, 11.03, 9.27], [9.59, 12.09, 1.36], [10.62, 7.88, 8.11]], "Se": [[1.28, 14.42, 0.46], [5.35, 9.81, 13.91], [1.64, 11.78, 8.72], [6.74, 6.3, 5.56], [12.22, 9.63, 0.53], [12.0, 9.98, 4.07], [12.04, 1.7, 6.5], [11.63, 2.21, 12.67], [2.25, 2.33, 7.49], [13.7, 11.25, 11.55], [7.73, 5.53, 9.19], [12.26, 4.19, 3.99], [8.32, 2.0, 4.98], [12.55, 13.24, 13.8], [8.57, 8.24, 14.32], [9.07, 5.44, 2.62], [6.94, 2.53, 6.81], [6.75, 12.09, 10.84], [5.29, 3.13, 3.08], [12.03, 10.96, 6.2], [7.79, 2.93, 11.51], [4.54, 10.59, 5.36], [10.79, 13.86, 3.93], [7.6, 9.93, 7.13], [1.02, 9.99, 5.02], [11.32, 5.35, 10.62], [8.24, 0.94, 2.11], [1.56, 2.99, 13.38], [5.17, 1.49, 14.14], [6.17, 12.95, 0.99], [4.09, 8.64, 6.59], [7.21, 12.96, 4.75], [3.59, 8.18, 2.22], [1.28, 10.21, 14.38], [13.8, 8.78, 8.98], [1.65, 4.52, 4.41], [5.95, 14.3, 10.75], [13.66, 6.88, 5.95], [4.54, 0.97, 3.51], [13.78, 3.01, 9.63], [12.07, 0.18, 0.73], [3.34, 11.82, 2.19], [10.2, 4.63, 6.68], [7.83, 8.83, 10.75], [3.18, 12.57, 12.39], [13.66, 12.64, 6.23], [14.36, 0.99, 3.88], [10.19, 7.47, 3.06], [9.28, 13.7, 7.63], [2.23, 8.7, 11.14], [4.2, 9.47, 10.19], [2.12, 3.61, 0.91], [0.9, 0.39, 7.38], [14.39, 7.22, 2.38], [0.93, 0.17, 11.24], [12.34, 3.11, 1.91], [4.32, 3.54, 10.92], [4.35, 14.29, 9.04], [1.22, 4.27, 6.75], [5.54, 5.09, 14.36], [14.06, 12.11, 2.53], [2.48, 4.58, 11.93]]}}, "density": {"method": "The volume that VASP's r²SCAN+rVV10 gave after the learned potential's quench.", "known_error": "It was about 4% under the measured density in 32 chalcogenide glasses and films.", "g_per_cm3": 3.8}, "thermal_conductivity": {"method": "Calculated by the harmonic theory of Allen and Feldman, in r²SCAN+rVV10 without spin, by our plane-wave PAW DFT code. That relaxed the cell's atoms again at its volume, to 0.003 eV/Å, and found its force constants by perturbation theory, at 300 eV and Γ. They were interpolated to 4×4×4 wavevectors, with the long-ranged forces of the Born charges. A mode's diffusivity sums its couplings to the others by the heat flux, and we gave that sum's delta function a Gaussian's standard deviation of 0.43 meV, which is four spacings of the lower half of the modes. The modes have Bose–Einstein statistics, and the structure is frozen at every temperature. Anharmonicity, the long free paths of sound waves, any electrons' heat and a film's interfaces are left out.", "known_error": "It usually reads low, and it failed its check on changes. For about 35 chalcogenide glasses and films at room temperature, it gave a median of about 0.75 of the measured value, and 0.6 to 1.15 for eight in ten. Most bulk selenides read about 0.7, as did Ge₂Sb₂Te₅, the best-measured film, while one laboratory's films and two Te-rich glasses mostly read high. It followed the changes among bulk Ge–Ga–Se glasses, but among like tellurides it did worse than assuming none. Other temperatures are unchecked, and many such glasses soften or crystallise below 600 K.", "cautions": ["Some of these results are doubtful; see the notes after them."], "at_300_k_w_per_m_k": 0.116, "along_x_y_and_z_at_300_k_w_per_m_k": [0.0947, 0.131, 0.121], "by_temperature_w_per_m_k": {"100 K": 0.102, "150 K": 0.109, "200 K": 0.113, "250 K": 0.115, "300 K": 0.116, "400 K": 0.117, "500 K": 0.117, "600 K": 0.118}, "notes_on_the_results": {"cautions": ["In this cell, some interpolated modes away from Γ are imaginary, and are left out."]}}, "dielectric_response": {"method": "Perturbation theory in r²SCAN+rVV10 by our DFT code, on one shifted k-point, with the ions' part from the harmonic modes at Γ. One soft mode can dominate that part in a cell.", "known_error": "These weren't checked against measurements, and defect levels in a quenched cell's gap can inflate them. In 99 chalcogenide cells the electronic constant was a median 6% above that of a method in VASP, and the static one 9%.", "electronic_dielectric_constant": 5.65, "static_dielectric_constant": 7.54, "mean_born_charges_e": {"Ge": 2.37, "S": -1.62, "Se": -0.81}}, "run_times": ["r²SCAN+rVV10 relaxation, perturbation theory with a field and Allen–Feldman sums in our DFT code (100 atoms): 1,054 s on 16 vCPUs (AMD EPYC)."]}